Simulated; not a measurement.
{"material": "amorphous SiO₂/largely crystalline HfO₂ with an oxide layer of 50% Nd and 50% P", "family": "dipole layers between amorphous silica and largely crystalline hafnia", "design": {"dopant": "Nd", "codopant": "P", "share": 50}, "added_cations_1e14_per_cm2": {"Nd": 3.63, "P": 3.63}, "method": "Learned potentials made this structure. NEP89 quenched the two films, and PET-MAD relaxed them, and then, with every mass set to 25 u, melted the middle of the stack at 5000 K, held it at 3200 K for 4.5 ps, cooled it to 1400 K in 9 ps and then to 100 K, and relaxed it. r²SCAN in our DFT code at 500 eV (PAW, Γ point, dipole correction) then relaxed it for up to 12 steps, towards 0.12 eV/Å. Atoms tagged 0 stayed where the potentials put them, and those tagged 2 moved as one body. The undoped stacks' and crystalline oxides' values were calculated beforehand in our DFT code, with the same PAW files. A threshold shift is the vacuum step of a blank, which is the same stack with a layer of HfO₂, less this stack's. The learned potential is poor for open 4f shells, so it melted La in place of Nd, and only the DFT relaxation tells the two apart. There Nd is trivalent, with its 4f electrons held in the core, so their levels are left out of the gap. In trials with P alone, no chain of bonds joined the silica to the hafnia in 3 of 16 cells. The shift of such a cell is that of two separate faces with the oxide between them, and not of a bonded gate stack.", "check_against_measurements": "This method missed its check: for six elements, differences between mean shifts were 0.32 V off, where 0.25 was allowed and predicting no change gives 0.44. That supports a large change's direction, and not its size. The other quantities are unchecked. No measured shift was compared for Nd. No measured shift was compared for P.", "limits": "There is no silicon channel, gate metal or fixed charge, and the layer was put at the interface by hand. The potentials have no explicit long-range electrostatics. PET-MAD's energies favour large dipoles more than r²SCAN's do, so it probably exaggerates differences between layers. The slab's free faces can set its gap. The melt's height is fixed by an assumed volume for each oxide, which the added thickness mostly repeats.", "note": "This is one small glass. Its step scatters from glass to glass by 0.6 to 1.2 V, depending on the layer, so only the mean of many is a prediction. A state's shares are as our DFT code divides it among the atoms, and another division would give other shares.", "caution": "Some of these results are doubtful; see the notes after them.", "zero_of_the_shifts": "The blank only adds HfO₂ to HfO₂, which should shift nothing, yet its vacuum step lies 0.26 ± 0.05 V from that of the stack with no layer, for an unknown cause. So the zero of these shifts is unsure by about that much, and those from the blank were mostly more negative than the measured ones.", "threshold_shift_of_all_cells_V": {"mean": -0.519, "standard_error": 0.081, "cells": 128, "mean_from_the_stack_with_no_layer": -0.254}, "r2SCAN": {"vacuum_step_hafnia_less_silica_eV": -2.347, "slab_gap_eV": 3.948, "highest_filled_state_shares": {"O": 0.95, "Si": 0.03, "Hf": 0.01, "Nd": 0.01, "P": 0.0}, "lowest_empty_state_shares": {"O": 0.4, "Si": 0.0, "Hf": 0.6, "Nd": 0.0, "P": 0.0}, "threshold_shift_V": 0.451, "largest_force_left_eV_per_angstrom": 0.097, "dopants": {"Nd": {"effective_coordination_number": 6.1, "oxygen_bond_angstrom": 2.421, "share_of_its_oxygens_on_Si": 0.36, "share_of_its_oxygens_on_Hf": 0.41}, "P": {"effective_coordination_number": 3.89, "oxygen_bond_angstrom": 1.542, "share_of_its_oxygens_on_Si": 0.07, "share_of_its_oxygens_on_Hf": 0.53}}, "Si_O_Si_bridges": 45, "oxygens_on_one_Si": 6, "O_O_bonds": 0}, "structure_from_the_learned_potentials": {"cell_angstrom": [10.5, 10.5, 30.0], "elements": "O O O O Si Si O Si Si Si Si O O Si O O O O Si O O O Si O O O Si Si O Si Si Si Si O O O O Si O O O Si O Si O O O O Si O O O O O O Si Si O Si O O O O O Si O O O O Si O O Hf O O O O O O O O O O O O O O Hf O Hf O Hf O O Hf O O O O O Hf Hf O Hf O O O O O Hf O Hf Hf Hf O Hf O Hf O Hf O O O O O O Hf Hf Hf O Hf O O O Hf Hf Hf O O O O Hf Hf O O Nd O O O O Nd O P P O O O O Nd O O O O P P O O Nd", "tags": "111001101011111101001001001001000101011101111011100000110100111010100101112111121122211222112212121121212222222112221212121211122212112121121112111111111111111111111111", "positions_angstrom": [[1.893, 3.108, 10.536], [10.336, 7.326, 12.396], [1.948, 1.104, 12.494], [1.158, 9.436, 7.327], [10.282, 9.322, 8.134], [7.316, 7.523, 11.676], [3.87, 8.814, 12.796], [3.871, 9.848, 6.642], [1.394, 1.651, 11.064], [7.702, 5.45, 6.593], [3.637, 0.293, 9.514], [4.339, 6.782, 11.044], [0.96, 5.386, 11.111], [9.423, 7.073, 13.693], [2.018, 7.908, 11.011], [10.286, 1.828, 11.155], [6.388, 6.367, 6.394], [9.478, 9.95, 12.368], [8.786, 3.986, 8.986], [4.925, 8.612, 6.472], [10.322, 4.397, 9.14], [4.45, 1.598, 8.963], [5.206, 7.167, 7.155], [8.342, 0.313, 14.871], [5.641, 7.363, 8.72], [8.546, 9.056, 5.554], [3.319, 7.572, 11.978], [4.771, 2.083, 7.45], [7.656, 3.997, 5.859], [1.245, 4.424, 9.861], [1.164, 9.407, 5.716], [3.706, 4.853, 8.05], [9.131, 0.048, 5.957], [4.858, 4.942, 9.236], [3.899, 6.18, 7.114], [8.224, 3.34, 10.353], [9.299, 10.493, 7.586], [8.623, 2.016, 11.26], [8.323, 8.318, 10.694], [5.563, 5.877, 16.617], [9.624, 7.906, 7.673], [9.425, 10.048, 13.964], [9.276, 3.63, 18.676], [9.054, 9.754, 10.796], [7.565, 2.109, 17.038], [0.422, 7.996, 5.308], [4.537, 10.147, 10.69], [6.762, 6.254, 10.823], [5.413, 6.304, 9.934], [3.931, 3.467, 7.218], [6.352, 2.299, 7.318], [4.395, 0.877, 6.407], [0.125, 0.099, 5.25], [2.744, 9.601, 5.457], [7.419, 8.504, 16.542], [1.708, 1.007, 14.089], [9.46, 7.758, 6.037], [9.439, 8.503, 14.516], [7.792, 2.586, 6.664], [8.871, 6.288, 5.817], [7.945, 6.896, 13.047], [8.167, 0.594, 10.521], [6.272, 8.67, 12.098], [8.246, 1.367, 5.674], [5.071, 9.763, 12.188], [8.867, 2.793, 7.875], [2.132, 0.652, 10.014], [2.251, 5.004, 8.749], [7.91, 5.144, 8.199], [1.187, 6.771, 11.827], [3.472, 9.816, 8.23], [10.288, 9.555, 9.74], [2.013, 2.762, 19.612], [0.279, 0.294, 14.486], [1.517, 9.557, 24.747], [5.764, 9.529, 21.004], [1.032, 1.0, 19.129], [8.476, 5.448, 17.184], [0.644, 7.401, 19.234], [6.76, 6.058, 24.75], [3.245, 9.833, 20.628], [5.685, 6.23, 20.497], [1.832, 7.806, 22.93], [9.575, 9.562, 24.698], [9.571, 6.066, 24.705], [8.474, 8.031, 19.073], [8.447, 2.533, 20.97], [5.612, 0.809, 24.319], [4.362, 4.316, 22.737], [8.204, 6.062, 23.228], [3.125, 7.802, 18.949], [4.5, 7.869, 20.502], [4.362, 0.809, 22.732], [7.087, 4.311, 22.934], [5.698, 7.883, 16.872], [7.086, 0.81, 22.934], [3.109, 6.225, 21.035], [4.318, 6.069, 24.695], [8.918, 5.979, 21.04], [3.376, 4.359, 19.31], [5.616, 4.31, 24.322], [4.634, 0.802, 20.559], [7.086, 7.811, 22.937], [4.744, 4.554, 20.707], [1.835, 0.809, 22.93], [9.614, 0.81, 22.744], [9.574, 2.56, 24.699], [6.76, 9.561, 24.75], [1.832, 4.313, 22.924], [2.95, 9.558, 23.214], [4.319, 9.561, 24.687], [10.02, 0.77, 20.653], [1.638, 9.398, 18.93], [0.369, 0.808, 24.325], [9.613, 4.313, 22.745], [5.611, 7.81, 24.323], [2.415, 6.542, 12.945], [0.37, 4.309, 24.326], [8.485, 9.568, 21.149], [0.367, 7.807, 24.328], [0.073, 9.554, 17.65], [1.516, 6.055, 24.748], [8.684, 0.661, 19.087], [1.516, 2.562, 24.741], [3.796, 1.68, 18.756], [3.298, 2.42, 21.126], [7.367, 2.276, 18.976], [2.952, 6.06, 23.217], [8.202, 9.56, 23.226], [4.319, 2.561, 24.686], [9.74, 4.142, 20.71], [6.76, 2.56, 24.746], [5.671, 8.353, 18.771], [1.828, 8.211, 15.757], [8.204, 2.56, 23.225], [9.696, 7.84, 20.593], [2.951, 2.562, 23.212], [2.72, 10.028, 17.274], [5.872, 3.014, 20.183], [9.614, 7.807, 22.744], [0.519, 2.5, 21.051], [2.174, 6.004, 18.974], [7.201, 9.523, 19.544], [4.361, 7.809, 22.734], [5.441, 0.478, 13.132], [9.767, 1.09, 16.829], [0.493, 9.501, 20.7], [4.475, 1.517, 16.24], [3.098, 5.632, 17.058], [1.639, 2.482, 14.664], [6.585, 1.754, 14.531], [2.367, 2.83, 17.28], [3.817, 2.295, 17.314], [4.368, 4.936, 16.486], [4.306, 8.807, 15.798], [8.006, 2.197, 12.72], [9.949, 3.478, 16.264], [4.774, 3.664, 17.36], [9.613, 7.627, 16.889], [10.037, 6.02, 14.709], [6.125, 0.694, 19.118], [2.74, 10.437, 14.79], [0.989, 4.608, 19.904], [9.609, 4.491, 17.359], [2.83, 9.32, 15.905], [4.035, 4.487, 15.091], [0.452, 5.32, 17.48], [1.513, 4.636, 15.196]]}, "structure_after_r2SCAN": {"cell_angstrom": [10.5, 10.5, 30.0], "elements": "O O O O Si Si O Si Si Si Si O O Si O O O O Si O O O Si O O O Si Si O Si Si Si Si O O O O Si O O O Si O Si O O O O Si O O O O O O Si Si O Si O O O O O Si O O O O Si O O Hf O O O O O O O O O O O O O O Hf O Hf O Hf O O Hf O O O O O Hf Hf O Hf O O O O O Hf O Hf Hf Hf O Hf O Hf O Hf O O O O O O Hf Hf Hf O Hf O O O Hf Hf Hf O O O O Hf Hf O O Nd O O O O Nd O P P O O O O Nd O O O O P P O O Nd", "tags": "111001101011111101001001001001000101011101111011100000110100111010100101112111121122211222112212121121212222222112221212121211122212112121121112111111111111111111111111", "positions_angstrom": [[1.89, 3.217, 10.588], [10.352, 7.582, 12.225], [1.943, 1.146, 12.344], [1.158, 9.436, 7.327], [10.282, 9.322, 8.134], [7.309, 7.615, 11.63], [3.883, 8.806, 12.831], [3.871, 9.848, 6.642], [1.365, 1.729, 10.951], [7.702, 5.45, 6.593], [3.593, 0.321, 9.489], [4.361, 6.736, 11.083], [0.883, 5.527, 11.029], [9.512, 7.3, 13.568], [2.117, 7.972, 10.933], [10.263, 1.914, 11.046], [6.388, 6.367, 6.394], [9.448, 10.114, 12.297], [8.786, 3.986, 8.986], [4.925, 8.612, 6.472], [10.322, 4.379, 9.124], [4.45, 1.598, 8.963], [5.206, 7.167, 7.155], [8.398, 0.521, 14.812], [5.641, 7.363, 8.72], [8.546, 9.056, 5.554], [3.349, 7.586, 11.966], [4.771, 2.083, 7.45], [7.656, 3.997, 5.859], [1.226, 4.487, 9.856], [1.164, 9.407, 5.716], [3.706, 4.853, 8.05], [9.131, 0.048, 5.957], [4.862, 4.948, 9.237], [3.899, 6.18, 7.114], [8.168, 3.404, 10.342], [9.299, 10.493, 7.586], [8.612, 2.071, 11.191], [8.274, 8.427, 10.628], [5.672, 6.273, 16.326], [9.624, 7.906, 7.673], [9.472, 10.273, 13.88], [9.363, 4.116, 18.428], [9.035, 9.842, 10.732], [7.657, 2.516, 16.749], [0.422, 7.996, 5.308], [4.411, 10.194, 10.732], [6.786, 6.303, 10.824], [5.428, 6.305, 9.938], [3.931, 3.467, 7.218], [6.352, 2.299, 7.318], [4.395, 0.877, 6.407], [0.125, 0.099, 5.25], [2.744, 9.601, 5.457], [7.587, 8.851, 16.368], [1.74, 1.264, 13.928], [9.46, 7.758, 6.037], [9.561, 8.723, 14.42], [7.792, 2.586, 6.664], [8.871, 6.288, 5.817], [8.006, 7.077, 13.011], [8.146, 0.672, 10.427], [6.234, 8.728, 12.042], [8.246, 1.367, 5.674], [5.03, 9.812, 12.193], [8.867, 2.793, 7.875], [2.071, 0.763, 9.861], [2.251, 5.004, 8.749], [7.91, 5.144, 8.199], [1.177, 6.91, 11.715], [3.472, 9.816, 8.23], [10.302, 9.585, 9.737], [2.158, 3.223, 19.353], [0.303, 0.581, 14.377], [1.715, 10.033, 24.481], [5.93, 9.982, 20.746], [1.182, 1.458, 18.887], [8.6, 5.858, 16.852], [0.764, 7.847, 18.95], [6.957, 6.534, 24.484], [3.402, 10.275, 20.431], [5.836, 6.69, 20.219], [2.029, 8.282, 22.664], [9.772, 10.037, 24.431], [9.769, 6.542, 24.438], [8.623, 8.477, 18.825], [8.618, 2.983, 20.713], [5.81, 1.285, 24.052], [4.559, 4.792, 22.471], [8.401, 6.538, 22.962], [3.259, 8.242, 18.702], [4.652, 8.321, 20.239], [4.559, 1.285, 22.466], [7.285, 4.787, 22.668], [5.861, 8.258, 16.654], [7.284, 1.286, 22.668], [3.276, 6.677, 20.788], [4.515, 6.545, 24.429], [9.08, 6.449, 20.799], [3.516, 4.833, 19.029], [5.813, 4.786, 24.056], [4.773, 1.231, 20.301], [7.283, 8.286, 22.67], [4.882, 5.021, 20.427], [2.032, 1.285, 22.664], [9.812, 1.286, 22.478], [9.771, 3.036, 24.433], [6.958, 10.036, 24.484], [2.03, 4.788, 22.658], [3.147, 10.034, 22.948], [4.516, 10.037, 24.421], [10.173, 1.248, 20.371], [1.729, 9.839, 18.65], [0.567, 1.284, 24.059], [9.811, 4.788, 22.479], [5.809, 8.286, 24.056], [2.341, 6.605, 12.898], [0.567, 4.785, 24.06], [8.641, 10.046, 20.877], [0.565, 8.283, 24.062], [0.171, 10.008, 17.414], [1.714, 6.531, 24.482], [8.832, 1.132, 18.792], [1.714, 3.038, 24.475], [3.945, 2.146, 18.494], [3.479, 2.907, 20.856], [7.508, 2.749, 18.683], [3.15, 6.536, 22.951], [8.399, 10.036, 22.96], [4.517, 3.037, 24.42], [9.89, 4.61, 20.44], [6.958, 3.036, 24.48], [5.813, 8.806, 18.527], [1.955, 8.577, 15.772], [8.402, 3.036, 22.958], [9.847, 8.308, 20.331], [3.148, 3.038, 22.946], [2.892, 10.511, 17.098], [6.063, 3.557, 19.858], [9.812, 8.283, 22.478], [0.679, 2.982, 20.792], [2.314, 6.455, 18.669], [7.352, 9.981, 19.272], [4.559, 8.284, 22.468], [5.445, 0.521, 13.119], [9.798, 1.486, 16.532], [0.636, 9.965, 20.44], [4.57, 1.931, 15.97], [3.202, 6.036, 16.76], [1.7, 2.77, 14.394], [6.612, 1.892, 14.404], [2.493, 3.272, 17.003], [3.939, 2.73, 17.045], [4.471, 5.348, 16.183], [4.432, 9.205, 15.654], [8.031, 2.254, 12.657], [10.13, 3.833, 16.08], [4.887, 4.084, 17.066], [9.798, 8.007, 16.722], [10.219, 6.265, 14.529], [6.27, 1.161, 18.883], [2.799, 10.731, 14.624], [1.122, 5.07, 19.61], [9.737, 4.918, 17.083], [2.96, 9.697, 15.789], [4.116, 4.886, 14.804], [0.561, 5.772, 17.203], [1.642, 4.931, 14.977]]}, "notes_on_the_results": {"known_limit": "Where our DFT code holds a lanthanide's 4f shell in the core, it uses pslibrary's PAW files with an added f projector. That projector was set by agreement with VASP, so a repeat in VASP isn't wholly independent. "}, "run_times": ["melt and quench of 2 cells with the learned potential PET-MAD, 64 runs (168 atoms): 2,090 to 5,038 s each on 4 vCPUs (AMD EPYC, Intel Xeon).", "r²SCAN relaxation in our DFT code, 128 runs (168 atoms): 156 to 801 s each on 16 vCPUs (AMD EPYC, Intel Xeon).", "HSE06 single point in our DFT code, 4 runs (168 atoms): 459 to 855 s each on 16 vCPUs (AMD EPYC, Intel Xeon)."]}